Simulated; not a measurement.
{"formula": "HgCd2Cl6", "space_group": "C2/m", "property": "effective masses", "method": {"name": "r²SCAN+rVV10 without spin–orbit coupling or phonons, as the bare bands' conductivity masses, averaged over each edge's carriers at 300 K", "program": "The DFT code and BoltzTraP2 26.3.1", "known_error": "In our tests against HSE06 with spin–orbit coupling, r²SCAN's mean masses were 8% off for the electrons of 12 semiconductors and 13% off for the holes of nine, which were mostly too light."}, "notes": ["A carrier's mass is the harmonic mean over directions.", "The distance to the next band is the least at one k-point, among the states within 0.1 eV of the edge.", "Spin–orbit coupling on its heavy atoms can change the masses markedly.", "Coordinates of k are in the reciprocal axes of the conventional cell.", "The remaining notes are on the crystal's structure and ground state.", "The gap of a halide in r²SCAN+rVV10 is typically 25 to 35% too narrow, by our tests."], "values": {"electron_mass_mₑ": 0.48, "electron_masses_by_direction_mₑ": {"along b": 0.43, "at 6° from the normal to the bc plane": 0.49, "at 6° from c": 0.53}, "electron_mass_within_layers_mₑ": 0.47, "electron_density_of_states_mass_mₑ": 0.46, "effective_density_of_conduction_states_at_300_K_per_cm3": 7.9e+18, "conduction_bottom_at": "Γ", "distance_to_the_next_conduction_band_eV": 1.4, "hole_mass_mₑ": 1.7, "hole_masses_by_direction_mₑ": {"along b": 1.5, "at 7° from c": 1.6, "at 7° from the normal to the bc plane": 2.3}, "hole_mass_within_layers_mₑ": 1.7, "hole_density_of_states_mass_mₑ": 5.8, "effective_density_of_valence_states_at_300_K_per_cm3": 3.5e+20, "valence_top_at": "zone-boundary point k = (1, 0, −0.5)", "distance_to_the_next_valence_band_eV": 0.0}, "structure": {"cell": {"a": 13.406, "b": 3.848, "c": 8.859, "beta": 101.2}, "sites": [["Hg", "2a", 0, 0, 0], ["Cd", "4i", 0.3335, 0, 0.6649], ["Cl", "4i", 0.0297, 0, 0.3095], ["Cl", "4i", 0.304, 0, 0.3617], ["Cl", "4i", 0.3587, 0, 0.9679]], "relaxed_in": "r²SCAN+rVV10", "starting_structure": "a calculated one from the Alexandria database"}, "ground_state": {"method": "r²SCAN+rVV10", "program": "dft", "energy_above_hull_meV_per_atom": 11, "magnetic_order": "none"}, "notes_on_the_results": {"notes": ["Two bands meet at the valence top, to within 5 meV."]}, "run_times": {"this_property": ["r²SCAN+rVV10 single point with band energies, 5 runs (9 atoms, 48 k-points): from 8 s (bands at 69 k-points) to 13 s (bands at 259 k-points) on 16 vCPUs (Intel Xeon), summing to 54 s.", "r²SCAN+rVV10 single point with band energies (9 atoms, 48 k-points, bands at 47 k-points): 21 s on 4 vCPUs (Intel Xeon).", "BoltzTraP2, band interpolation and Boltzmann transport (9 atoms, 7 bands, 630 irreducible k-points): 27 s on 4 vCPUs (AMD EPYC).", "Together these used 18 vCPU-minutes."]}}